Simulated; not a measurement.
{"formula": "Tl2SnAs2S6", "space_group": "P-3", "property": "Bader charges", "method": {"name": "r²SCAN+rVV10, with Bader's analysis of the density", "program": "our DFT code", "known_error": "In our tests on over 100 crystals, our DFT code's and VASP's mean charges of an element differed by 0.01 e in the median, and by about 0.3 e at most, in perchlorates, where our DFT code's match a calculation with all the electrons."}, "notes": ["A Bader charge is not an oxidation state: in a salt it's usually smaller, and in an alloy it also counts how the atoms share the space.", "Our own script averages the atoms' charges, and gives any maximum of the density on a bond between two like atoms of a non-metal or metalloid to those atoms.", "The values leave out spin–orbit coupling.", "The remaining notes are on the crystal's structure and ground state.", "The gap in r²SCAN+rVV10 is typically 20 to 30% too narrow, by our tests."], "structure": {"cell": {"a": 6.685, "c": 7.155}, "sites": [["Tl", "2d", "1/3", "2/3", 0.3831], ["Sn", "1a", 0, 0, 0], ["As", "2d", "1/3", "2/3", 0.9253], ["S", "6g", 0.1203, 0.3347, 0.7679]], "relaxed_in": "r²SCAN+rVV10", "starting_structure": "a measured one from the Crystallography Open Database"}, "values": {"mean_charges_e": {"Tl": 0.66, "Sn": 1.66, "As": 0.82, "S": -0.77}, "mean_basin_volumes_Å3": {"Tl": 29.2, "Sn": 15.0, "As": 19.3, "S": 27.4}}, "ground_state": {"method": "r²SCAN+rVV10", "program": "our DFT code", "energy_above_hull_meV_per_atom": 0, "magnetic_order": "none"}, "run_times": {"this_property": ["Our DFT code, r²SCAN+rVV10 single point with Bader charges (11 atoms, 150 k-points): 23 s on 4 vCPUs (AMD EPYC)."]}}